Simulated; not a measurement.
{"material": "amorphous Hf₅₈La₂₈Si₈Ba₆ oxynitride with 14% N", "nominal_atomic_percent": {"Ba": 2.24, "Hf": 21.62, "La": 10.44, "N": 8.78, "O": 53.94, "Si": 2.98}, "how_its_cells_were_made": "The learned potential PET-MAD-S 1.6 cooled 6 melts of about 101 atoms (starting temperature 4400 to 4500 K) at 97 to 99 K/ps, with its pressure corrected to DFT's, to 45% of their starting temperature, and then to 300 K in a few ps. VASP, in r²SCAN+rVV10 without spin, then relaxed each glass's atoms and volume at 0 K. Springs kept the hot anions from pairing. So fast a quench leaves more disorder than a real glass has, and the composition may really crystallise or unmix.", "cell": "Number 4 of 6. One cell's values scatter about the glass's.", "atoms_in_the_cell": {"Ba": 2, "Hf": 22, "La": 11, "N": 9, "O": 55, "Si": 3}, "structure": {"method": "A learned potential's quench, last relaxed in r²SCAN+rVV10 by our DFT code.", "cubic_cell_side_angstrom": 11.264, "positions_angstrom": {"Ba": [[3.87, 8.03, 9.12], [9.69, 10.26, 5.66]], "Hf": [[7.15, 9.22, 0.21], [0.27, 2.04, 6.13], [10.14, 10.85, 1.23], [0.84, 5.8, 10.68], [6.22, 7.05, 3.52], [4.76, 11.16, 11.22], [1.91, 4.52, 8.01], [6.15, 9.67, 5.56], [2.81, 1.68, 9.09], [8.68, 8.43, 2.76], [5.37, 0.81, 7.4], [4.68, 4.38, 6.38], [7.5, 0.64, 2.39], [1.54, 1.22, 3.14], [9.52, 6.07, 4.5], [1.83, 4.8, 4.57], [9.79, 4.64, 7.42], [2.97, 6.59, 1.98], [2.24, 10.61, 6.12], [3.8, 7.29, 5.53], [10.16, 9.03, 9.96], [2.71, 3.12, 0.82]], "La": [[6.42, 3.82, 9.42], [8.76, 6.14, 11.24], [5.09, 4.03, 3.04], [10.77, 2.56, 10.0], [4.59, 1.13, 4.15], [7.58, 7.28, 7.67], [0.55, 7.81, 7.3], [7.86, 0.63, 9.37], [0.94, 8.72, 3.11], [10.34, 3.42, 2.44], [7.92, 2.24, 5.69]], "N": [[9.35, 8.83, 0.87], [4.82, 8.63, 4.06], [5.1, 6.15, 2.01], [6.94, 10.84, 7.11], [2.95, 5.56, 6.48], [5.4, 5.74, 4.88], [6.96, 11.24, 0.49], [2.4, 6.77, 4.01], [8.24, 6.29, 2.88]], "O": [[3.25, 0.27, 7.83], [4.79, 3.98, 0.46], [0.52, 0.2, 6.84], [5.39, 2.38, 5.94], [3.75, 3.38, 8.21], [9.26, 1.42, 1.65], [8.44, 5.3, 8.73], [3.28, 1.91, 2.4], [10.56, 4.63, 0.32], [3.61, 6.26, 11.15], [4.73, 10.75, 2.04], [0.82, 9.32, 5.39], [4.47, 10.88, 5.85], [8.82, 4.39, 5.5], [10.63, 7.07, 10.16], [6.81, 2.39, 3.12], [11.19, 4.7, 8.86], [6.93, 2.23, 7.86], [3.04, 10.23, 10.58], [3.53, 1.62, 11.03], [8.89, 10.48, 2.91], [1.29, 2.51, 8.06], [5.53, 8.1, 6.78], [2.82, 8.63, 6.75], [0.53, 9.91, 0.34], [2.11, 1.17, 5.13], [11.11, 5.29, 3.75], [1.19, 6.81, 1.09], [1.86, 3.88, 10.39], [5.33, 0.86, 9.45], [1.82, 6.35, 8.95], [0.25, 11.04, 2.72], [3.12, 8.64, 1.9], [8.43, 2.7, 10.18], [0.93, 9.34, 9.2], [5.9, 5.27, 7.7], [9.79, 11.07, 10.41], [9.97, 1.49, 4.98], [8.08, 8.28, 9.88], [0.88, 2.28, 1.36], [3.49, 3.63, 4.69], [7.57, 8.35, 4.77], [1.19, 0.7, 9.97], [10.18, 7.99, 4.02], [6.35, 5.94, 10.77], [2.6, 4.57, 2.3], [6.77, 8.49, 1.97], [0.75, 2.87, 4.01], [9.83, 6.54, 6.55], [6.72, 11.22, 4.2], [5.44, 9.37, 10.55], [0.61, 4.29, 6.31], [2.8, 10.47, 3.73], [9.87, 2.59, 7.46], [9.8, 8.92, 7.99]], "Si": [[1.46, 10.4, 10.35], [3.97, 9.57, 2.91], [5.03, 5.63, 0.39]]}}, "density": {"method": "The volume that VASP's r²SCAN+rVV10 gave after the learned potential's quench.", "known_error": "It was 4% from the measured density (root mean square) in 45 oxide glasses and dense films.", "g_per_cm3": 7.92}, "thermal_conductivity": {"method": "Calculated by the harmonic theory of Allen and Feldman, in r²SCAN+rVV10 without spin, by our plane-wave PAW DFT code. That relaxed the cell's atoms again at its volume, to 0.003 eV/Å, and found its force constants by perturbation theory, at 500 eV and Γ. They were interpolated to 4×4×4 wavevectors, with the long-ranged forces of the Born charges. A mode's diffusivity sums its couplings to the others by the heat flux, and we gave that sum's delta function a Gaussian's standard deviation of 1 meV, which is four spacings of the lower half of the modes. The modes have Bose–Einstein statistics, and the structure is frozen at every temperature. Anharmonicity, the long free paths of sound waves, any electrons' heat and a film's interfaces are left out.", "known_error": "It usually reads low, and it failed its check on films. For about 55 bulk oxide glasses at room temperature, it gave a median 0.8 of the measured value, and 0.65 to 1.1 for eight in ten. About a quarter of those were measured as diffusivities, which we multiplied by our own heat capacities. For 19 oxide and nitride films the median was 0.8 too, but that range was 0.5 to 1.6, and it predicted the changes between one laboratory's films no better than assuming none. In–Zn and In–Ga–Zn oxides read 0.45 to 0.75, and no oxide of Hf or Zr could be checked. Other temperatures are nearly unchecked, and the cold values can be much lower still, as Si₃N₄'s was at 100 K.", "at_300_k_w_per_m_k": 0.732, "along_x_y_and_z_at_300_k_w_per_m_k": [0.735, 0.761, 0.7], "by_temperature_w_per_m_k": {"100 K": 0.387, "150 K": 0.518, "200 K": 0.615, "250 K": 0.684, "300 K": 0.732, "400 K": 0.791, "500 K": 0.823, "600 K": 0.842}}, "dielectric_response": {"method": "Perturbation theory in r²SCAN+rVV10 by our DFT code, on a shifted 2×2×2 mesh, with the ions' part from the harmonic modes at Γ. One soft mode can dominate that part in a cell.", "known_error": "These weren't themselves checked against measurements. In 356 oxide cells both constants were a median 2% above those of a method in VASP, whose static constant erred by about 25% against measured oxides. That one was 1.6 to 1.8 times too high for five of nine films with much La or Zr, and only 0.4 to 0.6 of the four highest measured constants, those of Nb₂O₅, SrTa₂O₆, LaLuO₃ and a bismuth borate.", "electronic_dielectric_constant": 4.54, "static_dielectric_constant": 23.5, "mean_born_charges_e": {"Ba": 2.89, "Hf": 4.73, "La": 4.2, "N": -3.02, "O": -2.53, "Si": 3.39}}, "run_times": ["r²SCAN+rVV10 relaxation, perturbation theory with a field and Allen–Feldman sums in our DFT code (102 atoms): 899 s on 16 vCPUs (AMD EPYC)."]}